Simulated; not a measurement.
{"formula": "RbIn5S8", "space_group": "C2/m", "property": "point defect", "of": {"defect": "interstitial Rb"}, "method": {"name": "HSE06 supercell at one k-point, with the atoms held where r²SCAN left them after a search in PBEsol, and corrected for its size", "program": "VASP 6.6.1, with our DFT code for the band gap and the permittivities, and pydefect 0.10.1 for the correction"}, "notes": ["Charges from +1 to −1 were calculated, in a supercell of 56 atoms whose images lie 11.2 Å apart. There, at one mean-value k-point, away from Γ, VASP relaxed seven defect structures with PBEsol, and then, with r²SCAN, the best at each charge that the defect held. A relaxation stops, often at its first step in the second functional, once it is predicted to gain under 4 meV more in the first or 8 meV in the second, and that gain is counted. One that runs out of steps may have up to 50 meV left. The size correction (after Kumagai and Oba) uses a static permittivity of 16 to 29 by axis.", "Only its likeliest places were calculated, so a lower one may have been missed. Only the nearest neighbours are listed, so longer bonds may be left out.", "A shallow level's depth isn't the hybrid's own, since the model takes its mass and permittivity from the study in r²SCAN.", "The remaining notes are on the crystal's structure and ground state.", "The gap in r²SCAN is typically 20 to 30% too narrow, by our tests."], "caution": "Some of these results are doubtful; see the notes after them.", "values": {"host_band_gap_eV": 2.33, "stable_charges": [1, 0], "transition_levels": [{"charges": "+1/0", "above_valence_band_eV": 2.33, "below_conduction_band_eV": 0.0, "kind": "shallow donor"}]}, "structure": {"cell": {"a": 19.122, "b": 3.883, "c": 9.346, "beta": 103.11}, "sites": [["Rb", "2a", 0, 0, 0], ["In", "2d", 0, 0.5, 0.5], ["In", "4i", 0.1484, 0, 0.4224], ["In", "4i", 0.2111, 0, 0.8389], ["S", "4i", 0.0837, 0, 0.6313], ["S", "4i", 0.2634, 0, 0.3469], ["S", "4i", 0.3345, 0, 0.0209], ["S", "4i", 0.4264, 0, 0.705]], "relaxed_in": "r²SCAN", "starting_structure": "a calculated one from the Materials Project"}, "ground_state": {"method": "r²SCAN", "program": "our DFT code", "energy_above_hull_meV_per_atom": 0, "magnetic_order": "none"}, "notes_on_the_results": {"notes": ["VASP then ran HSE06 on two of the defect's structures and on the perfect cell, with the atoms held. Those are the states that were stable in r²SCAN or might become so, and the hybrid hasn't tested any other charge. The valence-band top is the perfect cell's highest level, moved by r²SCAN's step from its k-point to the true top, and the gap of 2.3 eV is HSE06's by our DFT code.", "As the Fermi level rises through the gap, the defect's charge goes from +1 to 0. (+1/0) is shallow: no deeper state of its electron was found, and a hydrogen-like model with a calculated band mass of 0.21 free-electron masses binds it by under 0.01 eV. No negative state was found to be stable in the gap.", "Counting from the valence-band top, the study from r²SCAN's energies, in the same gap, has (+1/0) shallow, under 0.01 eV from the conduction-band bottom by a hydrogen-like model.", "At a charge of +1, it has 4 S at 2.88 to 3.09 Å and 1 Rb at 3.02 Å, and one Rb atom has moved 1.3 Å away from it.", "In HSE06 some of the charge is in a band at a charge of 0, so that state is left out.", "These further numbers aren't settled. A state at a charge of 0 isn't counted, since some of the charge is in a band. If it is counted, then by HSE06's own states, at +1 and 0, (+1/0) lies 0.31 eV inside the conduction band. The energy of so spread an electron depends on the cell. At its one k-point, the perfect crystal's lowest empty level lies 0.60 eV above the conduction-band bottom, and the electron gains up to 0.10 eV by exchange with itself."], "on_the_method": {"known_error": "This sort of defect wasn't checked systematically, but donors' levels deeper than 0.1 eV were 0.3 eV from measured ones on average, and anion vacancies' 0.5 eV."}}, "run_times": {"this_property": ["Our DFT code, r²SCAN single point (14 atoms, 24 k-points): 11 s on 4 vCPUs (Intel Xeon).", "Our DFT code, HSE06 single point with band energies (14 atoms, 36 k-points, bands at 3 k-points): 2.3 min on 16 vCPUs (Intel Xeon).", "Our DFT code, r²SCAN single point with band energies (14 atoms, 60 k-points, bands at 4 k-points): 16 s on 4 vCPUs (Intel Xeon).", "Our DFT code, r²SCAN DFPT Γ-point phonons, permittivity and Born charges with their ground state (14 atoms, 60 k-points, further k-points of its own for the field's response): 54 s on 16 vCPUs (AMD EPYC).", "Our DFT code, r²SCAN DFPT Γ-point phonons with their ground state (14 atoms, 192 k-points): 65 s on 16 vCPUs (AMD EPYC).", "pydefect, finite-size charge corrections, 11 runs: 2 to 4 s each on 4 vCPUs, summing to 26 s.", "Its runs, timed or not, include those on the perfect crystal, and the semilocal search for the defect's structures."]}}